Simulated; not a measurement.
{"formula": "Sr6Zn5Ga", "space_group": "Cmmm", "property": "optical response and colour of a metal", "method": {"name": "r²SCAN", "program": "dft", "known_error": "In our tests on 21 metals, its reflectance near 633 nm missed the measured one by 4 percentage points in the median, but by 19 to 28 in copper, TiN and AuAl₂, and in an earlier test by 38 in VN."}, "notes": ["The spectrum is that of independent particles, without local fields or spin–orbit coupling. The free electrons' damping isn't calculated, but taken as 0.1 eV. The transitions between bands are smeared by 0.1 eV, and their lifetimes, which would smooth peaks and dips, are left out.", "A reflectance is a flat surface's at normal incidence, and the colour is that of its mirror reflection in daylight. They and ε are means over polarisations. The film is free-standing and has that mean ε, and the sunlight is AM1.5G. The sphere is far smaller than the wavelength, and a value for a range is a mean over photon energy. The dip is the lowest clear local minimum from 390 to 750 nm, and its place is only rough.", "The lowest plasmon is taken as the first energy at which ε₁ rises through zero with an ε₂ under 2, or under 5 if that zero is sharp. The strongest peak of energy loss can lie far higher. Over 8 eV ε₁ often grazes zero, so the plasmon can be many eV wide, and another zero could have counted. Its energy hasn't been tested against measurement."], "values": {"unscreened_plasma_energy_of_free_electrons_eV": 3.72, "least_unscreened_plasma_energy_over_polarisations_eV": 3.66, "polarisation_of_plasmon_and_onset": "none, as they are those of the mean ε", "lowest_plasmon_eV": 9.56, "interband_onset_eV": null, "reflectance_percent": {"450 nm": 64, "550 nm": 63, "633 nm": 63, "650 nm": 62}, "permittivity_at_633_nm": {"ε1": -8.2, "ε2": 12}, "dip_in_reflectance": {"wavelength_nm": 740, "reflectance_percent": 59}, "interband_ε2": {"0.5 eV": 67, "0.75 eV": 46, "1 eV": 21, "1.25 eV": 12, "1.5 eV": 10, "2 eV": 12, "3 eV": 3.8, "5 eV": 5.1}, "plasmonic_quality_−ε1/ε2_at_633_nm": 0.66, "colour_CIELAB": {"L*": 83, "a*": 0, "b*": 0, "C*": 0}, "sunlight_absorbed_by_an_opaque_piece_percent": 32, "daylight_through_a_10_nm_film_percent": 38, "width_of_hyperbolic_range_eV": 0.0, "absorption_of_a_small_sphere_in_water_um2_per_um3": {"400 to 700 nm": 36, "700 to 1350 nm": 7.1}, "mean_interband_ε2_from_800_to_2500_nm": 28}, "structure": {"cell": {"a": 5.484, "b": 16.462, "c": 7.793}, "sites": [["Sr", "4k", 0, 0, 0.2504], ["Sr", "8n", 0, 0.3338, 0.2503], ["Zn", "2b", 0.5, 0, 0], ["Zn", "4i", 0, 0.1675, 0], ["Zn", "4j", 0, 0.1645, 0.5], ["Ga", "2c", 0.5, 0, 0.5]], "relaxed_in": "r²SCAN", "starting_structure": "a calculated one from the Alexandria database"}, "ground_state": {"method": "r²SCAN", "program": "dft", "energy_above_hull_meV_per_atom": 46, "magnetic_order": "none"}, "notes_on_the_results": {"notes": ["The free electrons' plasma energy is 3.72 eV (3.7 along a, 3.8 along b and 3.7 along c). With the transitions between bands, the lowest plasmon lies at 9.56 eV, where the mean ε₁ rises through zero and ε₂, with the free electrons' part, is 0.58.", "Up to 8 eV, the mean ε₂ of the transitions between bands has local peaks of 14 at 1.8 eV, 5.2 at 5.0 eV and 1.7 at 7.5 eV. It is already over 1 at 0.3 eV, the lowest energy that is looked at, so no onset is given. A clear window, in which it stays under 1 just above the plasmon, is looked for only where the plasmon lies under 5 eV.", "Between 0.5 and 5 eV, a small sphere of it in water absorbs with its most prominent peak at 3.32 eV, where its cross-section for each volume is 97 μm² per μm³ and ε is −2.6 + 3.4i. The sphere's plasmon needs ε₁ near −3.5 and a small ε₂."]}, "run_times": {"this_property": ["r²SCAN single point with independent-particle optics (12 atoms, 162 k-points, 194 bands, k·p interpolation between the k-points): 3.0 min on 4 vCPUs (AMD EPYC)."]}}